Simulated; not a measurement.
{"material": "amorphous SiO₂/largely crystalline HfO₂ with an oxide layer of 75% Y and 25% B", "family": "dipole layers between amorphous silica and largely crystalline hafnia", "design": {"dopant": "Y", "codopant": "B", "share": 25}, "added_cations_1e14_per_cm2": {"B": 1.81, "Y": 5.44}, "method": "Learned potentials made this structure. NEP89 quenched the two films, and PET-MAD relaxed them, and then, with every mass set to 25 u, melted the middle of the stack at 5000 K, held it at 3200 K for 4.5 ps, cooled it to 1400 K in 9 ps and then to 100 K, and relaxed it. r²SCAN at 500 eV (PAW, Γ point, dipole correction) then relaxed it for up to 12 steps, towards 0.12 eV/Å. Atoms tagged 0 stayed where the potentials put them, and those tagged 2 moved as one body. The undoped stacks' and crystalline oxides' values were calculated beforehand in the DFT code, with the same PAW files. A threshold shift is the vacuum step of a blank, which is the same stack with a layer of HfO₂, less this stack's.", "check_against_measurements": "This method missed its check: for six elements, differences between mean shifts were 0.32 V off, where 0.25 was allowed and predicting no change gives 0.44. That supports a large change's direction, and not its size. The other quantities are unchecked. No measured shift was compared for B. Measured with Y alone, in other stacks: −0.14 V for 0.1 nm of its oxide, and −0.22 V for 0.7 nm (Zheng et al., IEEE Transactions on Electron Devices, 2022).", "limits": "There is no silicon channel, gate metal or fixed charge, and the layer was put at the interface by hand. The potentials have no explicit long-range electrostatics. PET-MAD's energies favour large dipoles more than r²SCAN's do, so it probably exaggerates differences between layers. The slab's free faces can set its gap. The melt's height is fixed by an assumed volume for each oxide, which the added thickness mostly repeats.", "note": "This is one small glass. Its step scatters from glass to glass by 0.6 to 1.2 V, depending on the layer, so only the mean of many is a prediction. A state's shares are as the DFT code divides it among the atoms, and another division would give other shares.", "zero_of_the_shifts": "The blank only adds HfO₂ to HfO₂, which should shift nothing, yet its vacuum step lies 0.26 ± 0.05 V from that of the stack with no layer, for an unknown cause. So the zero of these shifts is unsure by about that much, and those from the blank were mostly more negative than the measured ones.", "threshold_shift_of_all_cells_V": {"mean": -0.289, "standard_error": 0.069, "cells": 127, "mean_from_the_stack_with_no_layer": -0.021}, "r2SCAN": {"vacuum_step_hafnia_less_silica_eV": -1.444, "slab_gap_eV": 4.474, "highest_filled_state_shares": {"Si": 0.01, "O": 0.94, "Hf": 0.04, "Y": 0.01, "B": 0.0}, "lowest_empty_state_shares": {"Si": 0.0, "O": 0.39, "Hf": 0.61, "Y": 0.0, "B": 0.0}, "threshold_shift_V": -0.488, "largest_force_left_eV_per_angstrom": 0.066, "dopants": {"B": {"effective_coordination_number": 2.89, "oxygen_bond_angstrom": 1.358, "share_of_its_oxygens_on_Si": 0.5, "share_of_its_oxygens_on_Hf": 0.17}, "Y": {"effective_coordination_number": 5.25, "oxygen_bond_angstrom": 2.243, "share_of_its_oxygens_on_Si": 0.31, "share_of_its_oxygens_on_Hf": 0.73}}, "Si_O_Si_bridges": 42, "oxygens_on_one_Si": 12, "O_O_bonds": 0}, "structure_from_the_learned_potentials": {"cell_angstrom": [10.5, 10.5, 29.0], "elements": "Si O O O O Si Si O O O Si O Si O O Si Si O Si Si O O O O O O O Si O O Si O O O O O O O Si O Si Si O O Si O Si O O O O Si O O O O Si O O O Si O O Si O O Si O O Si Si Si O Hf Hf O O O O O O O O Hf O Hf O O O O O Hf O Hf O Hf O O O O O Hf Hf O O Hf Hf O O O O O Hf Hf O O O O Hf Hf O O O O Hf Hf O O O O Hf Hf O O Hf Hf O Hf Hf O O O Hf O Y O Y Y Y O B O O O B O Y O O O Y O O O", "tags": "00000101101101110010101010110010110000110110010101101101111000011010010022122212111111222121212112212111221211122211112212211211122222211221221111111111111111111111", "positions_angstrom": [[2.89, 8.423, 5.754], [7.888, 6.806, 6.102], [8.286, 2.009, 7.081], [9.665, 8.575, 5.606], [4.387, 8.602, 5.179], [10.171, 2.062, 12.896], [6.776, 9.222, 8.636], [4.413, 3.59, 9.683], [0.893, 2.574, 13.737], [8.072, 8.752, 7.772], [2.633, 0.92, 11.145], [0.301, 5.48, 9.994], [1.938, 3.24, 6.821], [7.061, 0.232, 9.058], [5.146, 3.064, 16.391], [9.22, 5.643, 9.855], [1.843, 8.073, 8.295], [3.144, 2.26, 6.342], [9.809, 6.988, 12.227], [1.388, 6.0, 6.296], [6.546, 2.152, 10.504], [4.971, 0.527, 5.589], [3.106, 9.041, 18.11], [1.742, 9.541, 5.397], [8.482, 4.48, 10.723], [8.966, 5.626, 8.29], [8.946, 7.025, 10.788], [8.371, 4.38, 12.343], [0.643, 9.047, 7.754], [0.4, 2.81, 6.517], [10.4, 1.039, 10.18], [2.182, 4.626, 6.058], [4.529, 2.106, 13.728], [2.954, 9.477, 15.099], [7.006, 9.18, 5.344], [5.868, 2.868, 6.033], [1.496, 6.551, 7.827], [10.315, 5.756, 5.998], [4.494, 8.862, 15.082], [6.439, 8.258, 9.854], [8.16, 8.385, 6.177], [7.383, 0.738, 10.524], [8.973, 0.384, 10.629], [10.125, 0.452, 6.126], [8.85, 5.644, 6.667], [2.417, 2.522, 10.844], [0.329, 9.528, 6.216], [1.965, 7.772, 9.888], [4.987, 1.571, 8.093], [10.401, 2.242, 11.279], [0.908, 6.864, 12.029], [9.874, 1.693, 7.098], [1.298, 0.225, 10.444], [6.733, 10.414, 11.751], [2.157, 7.042, 5.319], [9.271, 8.381, 12.897], [9.749, 9.572, 14.014], [2.673, 5.197, 10.528], [9.168, 5.683, 12.971], [5.635, 9.435, 7.509], [4.702, 1.822, 6.5], [6.578, 3.609, 8.395], [3.113, 8.473, 7.371], [1.538, 6.339, 10.582], [1.385, 0.829, 19.481], [1.97, 3.516, 8.406], [2.815, 3.705, 9.827], [10.328, 1.296, 8.583], [8.047, 4.34, 6.203], [5.598, 2.619, 9.212], [7.188, 3.207, 6.925], [5.518, 9.542, 5.895], [3.413, 2.266, 21.994], [10.412, 0.796, 23.387], [8.478, 2.518, 18.383], [6.908, 2.266, 21.998], [5.158, 4.753, 23.763], [5.164, 7.194, 23.814], [5.195, 9.354, 19.942], [5.164, 10.003, 23.76], [3.716, 1.38, 18.792], [5.131, 6.337, 19.93], [6.944, 3.876, 18.174], [3.189, 10.177, 19.681], [10.371, 3.313, 18.239], [10.414, 4.945, 19.603], [10.41, 4.794, 21.806], [10.407, 7.517, 22.001], [10.418, 10.045, 21.802], [7.232, 9.257, 17.871], [1.665, 10.0, 23.758], [1.611, 7.501, 18.102], [3.41, 4.794, 21.808], [3.398, 5.238, 19.722], [10.411, 2.268, 22.0], [6.808, 5.227, 19.689], [1.623, 6.205, 19.799], [3.411, 7.515, 22.004], [8.659, 4.753, 23.762], [10.485, 6.154, 17.912], [6.915, 7.513, 21.995], [1.846, 2.469, 18.364], [4.953, 0.472, 12.708], [4.65, 7.398, 15.699], [1.665, 1.942, 23.81], [3.414, 0.796, 23.385], [5.158, 2.682, 18.349], [8.657, 7.198, 23.821], [3.441, 6.452, 17.948], [7.912, 1.794, 16.475], [8.633, 3.587, 20.165], [3.417, 10.04, 21.803], [6.911, 6.047, 23.39], [8.659, 3.383, 22.289], [5.152, 3.725, 20.131], [6.621, 0.708, 14.278], [8.625, 6.105, 19.746], [3.41, 3.933, 18.117], [6.91, 0.798, 23.389], [8.66, 8.633, 22.286], [5.016, 9.116, 13.538], [1.658, 4.75, 23.762], [8.665, 10.006, 23.754], [6.605, 6.413, 17.74], [7.243, 10.483, 16.003], [1.66, 8.631, 22.286], [8.652, 8.834, 20.156], [1.639, 8.832, 20.194], [1.808, 1.823, 16.58], [5.159, 1.946, 23.816], [5.16, 3.386, 22.288], [5.164, 8.631, 22.287], [1.655, 7.192, 23.816], [6.911, 10.043, 21.805], [10.406, 6.046, 23.392], [7.122, 10.166, 19.684], [1.685, 3.695, 20.151], [1.662, 3.384, 22.286], [3.408, 6.045, 23.394], [0.752, 9.286, 14.457], [8.659, 1.946, 23.816], [6.912, 4.791, 21.807], [10.423, 9.964, 19.695], [10.478, 8.842, 18.08], [5.12, 8.071, 18.005], [2.724, 0.48, 12.712], [2.524, 1.582, 14.633], [4.768, 5.341, 16.498], [6.407, 2.825, 14.669], [6.003, 6.535, 12.723], [5.996, 5.37, 13.339], [5.323, 9.772, 16.166], [8.696, 9.373, 15.216], [8.944, 0.793, 19.32], [1.754, 8.754, 15.255], [4.171, 0.55, 10.776], [6.883, 8.208, 11.884], [9.708, 0.534, 13.322], [6.825, 4.321, 12.821], [8.831, 3.018, 13.101], [8.699, 7.447, 18.062], [1.609, 7.712, 16.054], [5.404, 4.953, 14.475], [6.566, 1.358, 18.846]]}, "structure_after_r2SCAN": {"cell_angstrom": [10.5, 10.5, 29.0], "elements": "Si O O O O Si Si O O O Si O Si O O Si Si O Si Si O O O O O O O Si O O Si O O O O O O O Si O Si Si O O Si O Si O O O O Si O O O O Si O O O Si O O Si O O Si O O Si Si Si O Hf Hf O O O O O O O O Hf O Hf O O O O O Hf O Hf O Hf O O O O O Hf Hf O O Hf Hf O O O O O Hf Hf O O O O Hf Hf O O O O Hf Hf O O O O Hf Hf O O Hf Hf O Hf Hf O O O Hf O Y O Y Y Y O B O O O B O Y O O O Y O O O", "tags": "00000101101101110010101010110010110000110110010101101101111000011010010022122212111111222121212112212111221211122211112212211211122222211221221111111111111111111111", "positions_angstrom": [[2.89, 8.423, 5.754], [7.888, 6.806, 6.102], [8.286, 2.009, 7.081], [9.665, 8.575, 5.606], [4.387, 8.602, 5.179], [10.004, 2.239, 12.812], [6.776, 9.222, 8.636], [4.382, 3.593, 9.69], [0.773, 2.658, 13.63], [8.072, 8.752, 7.772], [2.558, 1.028, 11.172], [0.256, 5.535, 10.048], [1.938, 3.24, 6.821], [7.015, 0.232, 9.081], [4.707, 3.394, 16.376], [9.188, 5.78, 9.859], [1.843, 8.073, 8.295], [3.144, 2.26, 6.342], [9.821, 7.178, 12.231], [1.388, 6.0, 6.296], [6.525, 2.179, 10.512], [4.971, 0.527, 5.589], [2.75, 9.506, 18.108], [1.742, 9.541, 5.397], [8.321, 4.737, 10.758], [8.966, 5.626, 8.29], [9.011, 7.221, 10.754], [8.244, 4.633, 12.379], [0.643, 9.047, 7.754], [0.4, 2.81, 6.517], [10.327, 1.07, 10.18], [2.182, 4.626, 6.058], [4.335, 2.341, 13.711], [2.731, 9.842, 15.181], [7.006, 9.18, 5.344], [5.868, 2.868, 6.033], [1.496, 6.551, 7.827], [10.315, 5.756, 5.998], [4.262, 9.216, 15.119], [6.446, 8.237, 9.832], [8.16, 8.385, 6.177], [7.341, 0.754, 10.54], [8.926, 0.346, 10.611], [10.125, 0.452, 6.126], [8.85, 5.644, 6.667], [2.301, 2.62, 10.867], [0.329, 9.528, 6.216], [1.948, 7.803, 9.888], [4.987, 1.571, 8.093], [10.21, 2.344, 11.185], [0.908, 6.942, 12.056], [9.874, 1.693, 7.098], [1.224, 0.296, 10.517], [6.657, 10.456, 11.768], [2.157, 7.042, 5.319], [9.314, 8.575, 12.918], [9.55, 9.854, 14.008], [2.65, 5.247, 10.514], [9.044, 5.95, 12.977], [5.635, 9.435, 7.509], [4.702, 1.822, 6.5], [6.578, 3.609, 8.395], [3.113, 8.473, 7.371], [1.517, 6.385, 10.606], [1.0, 1.307, 19.414], [1.97, 3.516, 8.406], [2.784, 3.747, 9.831], [10.328, 1.296, 8.583], [8.047, 4.34, 6.203], [5.574, 2.634, 9.211], [7.188, 3.207, 6.925], [5.518, 9.542, 5.895], [3.026, 2.805, 21.988], [10.025, 1.335, 23.381], [8.074, 3.002, 18.383], [6.521, 2.805, 21.992], [4.77, 5.292, 23.758], [4.776, 7.734, 23.809], [4.82, 9.852, 19.94], [4.777, 10.542, 23.754], [3.33, 1.858, 18.813], [4.769, 6.84, 19.926], [6.511, 4.376, 18.084], [2.805, 10.658, 19.671], [9.979, 3.781, 18.225], [10.048, 5.431, 19.586], [10.022, 5.333, 21.801], [10.02, 8.056, 21.996], [10.031, 10.584, 21.797], [6.9, 9.743, 17.879], [1.278, 10.539, 23.752], [1.26, 7.967, 18.111], [3.023, 5.334, 21.802], [3.029, 5.715, 19.715], [10.023, 2.808, 21.995], [6.449, 5.709, 19.669], [1.253, 6.7, 19.8], [3.024, 8.054, 21.998], [8.271, 5.292, 23.756], [10.127, 6.62, 17.908], [6.528, 8.052, 21.989], [1.465, 2.954, 18.314], [4.873, 0.696, 12.713], [4.379, 7.774, 15.773], [1.278, 2.481, 23.804], [3.026, 1.335, 23.379], [4.76, 3.13, 18.354], [8.27, 7.737, 23.816], [3.095, 6.904, 17.956], [7.514, 2.149, 16.508], [8.201, 4.093, 20.131], [3.03, 10.579, 21.797], [6.524, 6.586, 23.385], [8.272, 3.922, 22.283], [4.77, 4.236, 20.116], [6.468, 1.035, 14.218], [8.268, 6.592, 19.751], [3.048, 4.404, 18.11], [6.522, 1.337, 23.383], [8.273, 9.172, 22.28], [4.795, 9.403, 13.6], [1.271, 5.289, 23.757], [8.278, 10.545, 23.748], [6.291, 6.897, 17.795], [7.015, 10.808, 15.959], [1.273, 9.17, 22.28], [8.282, 9.341, 20.157], [1.258, 9.335, 20.191], [1.505, 2.28, 16.546], [4.771, 2.486, 23.811], [4.773, 3.924, 22.283], [4.776, 9.17, 22.282], [1.267, 7.731, 23.81], [6.524, 10.582, 21.8], [10.019, 6.585, 23.386], [6.753, 10.665, 19.681], [1.307, 4.19, 20.13], [1.274, 3.923, 22.281], [3.021, 6.584, 23.388], [0.552, 9.841, 14.558], [8.272, 2.485, 23.81], [6.525, 5.33, 21.801], [10.049, 10.454, 19.683], [10.13, 9.318, 18.074], [4.753, 8.492, 18.079], [2.674, 0.621, 12.734], [2.356, 1.758, 14.672], [4.539, 5.743, 16.555], [6.076, 3.136, 14.75], [5.86, 6.809, 12.743], [5.899, 5.683, 13.418], [5.079, 10.189, 16.147], [8.441, 9.632, 15.16], [8.58, 1.277, 19.272], [1.505, 9.176, 15.31], [4.096, 0.706, 10.763], [6.942, 8.296, 11.827], [9.408, 0.763, 13.242], [6.721, 4.606, 12.936], [8.758, 3.278, 13.059], [8.35, 7.931, 18.074], [1.279, 8.114, 16.057], [5.325, 5.331, 14.586], [6.205, 1.916, 18.993]]}, "run_times": ["melt and quench of 2 cells with the learned potential PET-MAD, 64 runs (164 atoms): 1,966 to 5,581 s each on 4 vCPUs (AMD EPYC, Intel Xeon).", "r²SCAN relaxation, 127 runs (164 atoms): 121 to 955 s each on 16 vCPUs (AMD EPYC, Intel Xeon).", "HSE06 single point, 4 runs (164 atoms): 541 to 671 s each on 16 vCPUs (AMD EPYC)."]}